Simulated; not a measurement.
{"formula": "SnS2", "space_group": "R-3m", "property": "Bader charges", "method": {"name": "r²SCAN+rVV10, with Bader's analysis of the density", "program": "our DFT code", "known_error": "In our tests on over 100 crystals, our DFT code's and VASP's mean charges of an element differed by 0.01 e in the median, and by about 0.3 e at most, in perchlorates, where our DFT code's match a calculation with all the electrons."}, "notes": ["A Bader charge is not an oxidation state: in a salt it's usually smaller, and in an alloy it also counts how the atoms share the space.", "Our own script averages the atoms' charges, and gives any maximum of the density on a bond between two like atoms of a non-metal or metalloid to those atoms.", "The values leave out spin–orbit coupling.", "The remaining notes are on the crystal's structure and ground state.", "A crystal with this formula and space group has been made, but this one began from another, predicted structure, and needn't have the same arrangement of atoms.", "The gap in r²SCAN+rVV10 is typically 20 to 30% too narrow, by our tests."], "structure": {"cell": {"a": 3.661, "c": 18.062}, "sites": [["Sn", "3a", 0, 0, 0], ["S", "6c", 0, 0, 0.2524]], "relaxed_in": "r²SCAN+rVV10", "starting_structure": "a calculated one from the Open Quantum Materials Database"}, "values": {"mean_charges_e": {"Sn": 1.69, "S": -0.85}, "mean_basin_volumes_Å3": {"Sn": 14.4, "S": 27.8}}, "ground_state": {"method": "r²SCAN+rVV10", "program": "our DFT code", "energy_above_hull_meV_per_atom": 0, "magnetic_order": "none"}, "run_times": {"this_property": ["Our DFT code, r²SCAN+rVV10 single point with Bader charges (3 atoms, 500 k-points): 6 s on 4 vCPUs (AMD EPYC)."]}}